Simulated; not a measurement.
{"formula": "TbH3", "space_group": "P-3c1", "property": "Seebeck coefficient against doping and temperature", "of": {"carriers": "electrons"}, "method": {"name": "Boltzmann equation at a constant relaxation time, on r²SCAN's bands with spin–orbit coupling", "program": "VASP 6.6.1 and BoltzTraP2 26.3.1", "known_error": "In our tests on six undoped semimetals at 300 K, it had the wrong sign in four, and missed the measured coefficients by 9 to 177 μV/K. In later tests with our DFT code on ScAs and WSi₂, whose bands overlap by over 1 eV, it had the right signs, and missed their small coefficients by up to 7 μV/K. In our tests on 18 doped crystals with gaps under 1 eV in r²SCAN, it missed 76 measured coefficients by 24 μV/K in the median, and nine in ten by under 100."}, "notes": ["The bands are VASP's, with its own PAW files, since our DFT code can't give spin–orbit coupling with the PAW files that we made to hold 4f in the core. So their gap without the coupling can differ from the ground state's.", "BoltzTraP2 interpolated the bands from 76 k-points that symmetry leaves distinct, and misses further points near the edges by about 1 meV.", "The undoped values hang on the gap, and the coefficient above all on the assumption that electrons and holes have the same relaxation time.", "Each mass is that of one parabolic band with as many electrons and the same conductivity or Seebeck coefficient. Those are of the electrons alone, and count the undoped crystal's own among them.", "The values without an axis are for grains of all orientations side by side.", "While one sign of carrier conducts, the coefficient depends on how the relaxation time changes with energy, and not on its length. The second set of values has scattering in proportion to the density of states, which in doped crystals missed measurements by more, nearly always falling short, and sometimes had the wrong sign.", "Doping only moves the Fermi level in the static crystal's bands, which is crude at 10²¹ per cm³. Phonon drag and polarons are left out, and whether the crystal can be so doped or so heated isn't calculated.", "The remaining notes are on the crystal's structure and ground state.", "Tb is calculated as trivalent, with its 4f electrons held in the core, so their moment and levels are left out. Its PAW file is pslibrary's, regenerated with an added f projector that was set by agreement with VASP."], "caution": "Some of these results are doubtful; see the notes after them.", "structure": {"cell": {"a": 6.362, "c": 6.635}, "sites": [["Tb", "6f", 0.3372, 0, 0.25], ["H", "2a", 0, 0, 0.25], ["H", "4d", "1/3", "2/3", 0.1869], ["H", "12g", 0.0309, 0.352, 0.9087]], "relaxed_in": "r²SCAN", "starting_structure": "a calculated one from the Materials Project"}, "values": {"net_doping_per_cm3": [1e+18, 1e+19, 1e+20, 1e+21], "seebeck_coefficient_microvolt_per_K": {"300 K": [-2, -111, -61, null], "600 K": [10, -43, -107, null], "900 K": [12, -17, -124, null]}, "seebeck_coefficient_with_scattering_by_density_of_states_microvolt_per_K": {"300 K": [33, -51, -39, null], "600 K": [39, 6, -70, null], "900 K": [38, 21, -72, null]}, "seebeck_coefficient_by_axis_microvolt_per_K": {"a": {"300 K": [-13, -117, -61, null], "600 K": [-1, -54, -108, null], "900 K": [2, -27, -126, null]}, "c": {"300 K": [20, -99, -61, null], "600 K": [31, -22, -106, null], "900 K": [32, 4, -120, null]}}, "conductivity_over_relaxation_time_1e18_per_ohm_m_s": {"300 K": [0.65, 0.86, 6.1, null], "600 K": [1.9, 1.9, 6.2, null], "900 K": [3.4, 3.4, 6.5, null]}, "conductivity_over_relaxation_time_by_axis_1e18_per_ohm_m_s": {"a": {"300 K": [0.65, 0.88, 6.4, null], "600 K": [1.9, 1.9, 6.4, null], "900 K": [3.4, 3.4, 6.8, null]}, "c": {"300 K": [0.66, 0.82, 5.6, null], "600 K": [1.9, 1.9, 5.7, null], "900 K": [3.5, 3.4, 6.1, null]}}, "undoped_seebeck_coefficient_microvolt_per_K": {"300 K": 16, "600 K": 16, "900 K": 15}, "undoped_seebeck_coefficient_with_scattering_by_density_of_states_microvolt_per_K": {"300 K": 43, "600 K": 43, "900 K": 40}, "undoped_seebeck_coefficient_by_axis_microvolt_per_K": {"a": {"300 K": 4, "600 K": 5, "900 K": 5}, "c": {"300 K": 37, "600 K": 37, "900 K": 35}}, "undoped_conductivity_over_relaxation_time_1e18_per_ohm_m_s": {"300 K": 0.66, "600 K": 1.9, "900 K": 3.4}, "undoped_conductivity_over_relaxation_time_by_axis_1e18_per_ohm_m_s": {"a": {"300 K": 0.65, "600 K": 1.9, "900 K": 3.4}, "c": {"300 K": 0.68, "600 K": 1.9, "900 K": 3.5}}, "undoped_carriers_of_each_sign_per_cm3": {"300 K": 4.5e+18, "600 K": 1.3e+19, "900 K": 2.5e+19}, "fermi_level_above_the_conduction_band_bottom_eV": {"300 K": [0.0, 0.03, 0.17, null], "600 K": [-0.01, 0.01, 0.16, null], "900 K": [-0.02, 0.0, 0.14, null]}, "conductivity_mass_in_electron_masses": {"300 K": [0.44, 0.45, 0.46, null], "600 K": [0.45, 0.45, 0.46, null], "900 K": [0.46, 0.46, 0.47, null]}, "seebeck_mass_in_electron_masses": {"300 K": [0.44, 0.44, 0.44, null], "600 K": [0.44, 0.44, 0.45, null], "900 K": [0.45, 0.45, 0.45, null]}, "highest_power_factor_over_relaxation_time_1e10_W_per_m_K2_s": {"300 K": 2.6, "600 K": 7.2, "900 K": 13}, "doping_at_that_power_factor_per_cm3": {"300 K": 4e+19, "600 K": 1e+20, "900 K": 2e+20}, "seebeck_coefficient_at_that_power_factor_microvolt_per_K": {"300 K": -98, "600 K": -97, "900 K": -99}, "with_a_coefficient_of_at_least_100_microvolt_per_K": {"highest_power_factor_over_relaxation_time_1e10_W_per_m_K2_s": {"300 K": 2.6, "600 K": 7.2, "900 K": 13}, "doping_at_that_power_factor_per_cm3": {"300 K": 4e+19, "600 K": 1e+20, "900 K": 2e+20}, "seebeck_coefficient_at_that_power_factor_microvolt_per_K": {"300 K": -101, "600 K": -100, "900 K": -101}}, "gap_of_these_bands_eV": 0.0}, "ground_state": {"method": "r²SCAN", "program": "our DFT code", "energy_above_hull_meV_per_atom": 0, "magnetic_order_without_4f_moments": "none"}, "notes_on_the_results": {"notes": ["The undoped crystal's own electrons and holes change the coefficient by 10 μV/K or more up to 10¹⁹ per cm³ at 300 K, up to 10¹⁹ at 600 K and up to 10²⁰ at 900 K, and the second set's often at heavier doping and lower temperature too. Those values, of which some even have their sign reversed, hang on the gap, and on giving electrons and holes the same relaxation time. r²SCAN can close a real gap. In our DFT code and without spin–orbit coupling, HSE06 gives these bands a gap of 0.27 eV.", "The bands have next to no gap or overlap, against a gap or overlap of under 0.05 eV without spin–orbit coupling. A narrow gap or an overlap can change much with the method, and these results with it. The 4f electrons of Tb are held in the core. That leaves out their moments, which would scatter the carriers, and their levels, which may lie in the gap and trap them.", "Within 0.3 eV of their bottom, the conduction bands have minima at Γ (one valley).", "If the real crystal has a gap, even HSE06 may leave it too narrow or closed, since the structure was relaxed without one, which can move the bonds that set it.", "A null Seebeck coefficient at one doping is where the Fermi level would lie over 0.5 eV beyond the gap, which wasn't calculated.", "The highest power factor is sought among the dopings of 10¹⁷ to 10²¹ per cm³ that give the coefficient the carriers' own sign, and leave the Fermi level within 0.5 eV of the gap. At 300, 600 and 900 K its coefficient is under 100 μV/K in size, so the carriers' own conduction of heat would leave a poor thermoelectric.", "The remaining notes are on the crystal's structure and ground state.", "The ground state's bands, in r²SCAN, touch or overlap only slightly, and that functional can close a real gap."]}, "run_times": {"this_property": ["VASP, r²SCAN single point, 2 runs (24 atoms): 71 s (3×3×3 k-mesh, light settings) and 3.7 min (243 k-points) on 4 vCPUs (Intel Xeon).", "VASP, r²SCAN single point with band energies (24 atoms, 180 k-points, bands at 334 k-points): 9.4 min on 16 vCPUs (AMD EPYC).", "VASP, r²SCAN+SOC single point with band energies, 3 runs (24 atoms, 336 k-points): from 16 min (bands at 46 k-points) to 24 min (bands at 27 k-points) on 16 vCPUs (AMD EPYC), summing to 59 min.", "BoltzTraP2, band interpolation and Boltzmann transport (24 atoms, 4 bands, 76 irreducible k-points): 2 s on 4 vCPUs (Intel Xeon).", "BoltzTraP2, band interpolation and search for valleys (24 atoms, 4 bands, 76 irreducible k-points): 2 s on 4 vCPUs (Intel Xeon).", "Together these used 19 vCPU-hours."]}}